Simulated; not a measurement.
{"formula": "Fr2PdF5", "space_group": "P4/mmm", "property": "refractive index and optical absorption", "method": {"name": "r²SCAN by independent particles, moved to HSE06's gap, without excitons, local fields, phonons or spin–orbit coupling", "program": "dft", "known_error": "We have no test on magnets, and in our tests on 54 other crystals with direct gaps over 1.2 eV, it missed the refractive index measured below the gap by 3% on average."}, "notes": ["Spin–orbit coupling, which is left out, may change the gap and this spectrum.", "The onsets share the error of HSE06's gap. In our one test on a magnet of a 4d or 5d metal HSE06's gap was about 2 eV wider than the measured one, and in 44 magnetic insulators of 3d metals it missed by 0.7 eV on average.", "The remaining notes are on the crystal's structure and ground state.", "Nearly all the compounds of Fr from which the hull is built are copies of like elements' compounds, so a missing competing phase is likelier than usual.", "r²SCAN can choose the wrong magnetic order, or give one to a crystal that really has none."], "caution": "Some of these results are doubtful; see the notes after them.", "structure": {"cell": {"a": 6.559, "c": 4.345}, "sites": [["Fr", "2e", 0, 0.5, 0.5], ["Pd", "1a", 0, 0, 0], ["F", "1b", 0, 0, 0.5], ["F", "4j", 0.2116, 0.2116, 0]], "relaxed_in": "r²SCAN", "starting_structure": "a guess, made by putting other elements into another crystal's structure, with its cell estimated from like compounds, by learned potentials and a fit to DFT's volumes"}, "values": {"refractive_index_at_long_wavelengths": 1.76, "electronic_permittivity": 3.15, "refractive_index_at_589_nm": 1.91, "refractive_index_at_589_nm_by_polarisation": {"across c": 1.6, "along c": 2.51}, "birefringence_at_long_wavelengths": 0.517, "birefringence_at_589_nm": 0.906, "abbe_number": 4.3, "onset_of_direct_absorption_at_1_per_μm_eV": 3.01, "onset_above_band_gap_eV": 0.03, "onset_of_direct_absorption_at_10_per_μm_eV": 3.01, "direct_absorption_at_589_nm_per_μm": 0, "efficiency_of_an_ideal_solar_cell_0.5_μm_thick_by_direct_absorption_percent": 4.5}, "ground_state": {"method": "r²SCAN", "program": "dft", "energy_above_hull_meV_per_atom": 0, "magnetic_order": "antiferromagnetic"}, "notes_on_the_results": {"notes": ["Every transition is moved up by 1.78 eV, which makes the least direct gap 3.01 eV, as in HSE06. The band gap in HSE06 is 2.98 eV, and without phonons nothing is absorbed between the two.", "The transition across r²SCAN's least direct gap is allowed: its Kane energy 2|p|²/m is 2.00 eV, as a mean over polarisations (0.00 across c and 6.0 along c).", "Some polarisation reaches 1 per μm at 3.01 eV, and each has done so by 6.00 eV. But they don't all reach it at once until 6.23 eV. By axis, it is first reached at 5.99 eV across c and 3.01 eV along c.", "Up to 10 eV, the mean ε₂, smoothed by 0.1 eV, has peaks of 9.2 at 3.1 eV, 0.89 at 6.6 eV, 4.5 at 7.4 eV and 4.3 at 7.7 eV.", "The mean indices, the absorption, its onsets and the efficiency are from n and k averaged over the three principal polarisations, whose permittivities are the eigenvalues of the complex tensor. The electronic permittivity is the mean of those eigenvalues in the static limit, and so needn't be the mean index squared.", "Sunlight (AM1.5G) offers 2.0 mA/cm² above the band gap of 2.98 eV, of which a film 500 nm thick on a mirror, with no reflection at its front, absorbs 1.8. With only the radiative loss of a perfect absorber with that gap, a film's efficiency would be 4.5%. That is as uncertain as the absorption near the edge.", "At photon energies where a polarisation has a negative ε₁ and an ε₂ under 0.05, it reflects light and hardly absorbs it, so its k counts as zero in the absorption, the onsets and the efficiency.", "The shift exceeds the gap that it corrects, so the strength of the absorption near the edge is uncertain. Where that absorption is strong, the index is uncertain too, even at long wavelengths. In a magnet one shift for all transitions is crude, and those within an ion's own shell, which colour many such crystals, are missing.", "The remaining notes are on the crystal's structure and ground state.", "Without a U, the gap in r²SCAN of a compound with moments on an open d shell can be several times too narrow."]}, "run_times": {"this_property": ["HSE06 single point with band energies (16 atoms, 3×3×3 k-mesh, bands at 3 k-points, spin-polarised): 24 s on 32 vCPUs (Intel Xeon).", "r²SCAN single point with independent-particle optics, 2 runs (16 atoms, 96 k-points, spin-polarised): 34 s (1 k-point for the optics, 34 empty bands) and 50 min (80 empty bands, k·p interpolation between the k-points) on 16 vCPUs (Intel Xeon).", "Together these used 14 vCPU-hours."]}}